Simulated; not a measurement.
{"title": "On β-ZrF₄(100), one Zr atom takes 1 en", "sort": "ligand addition", "process": "A model of a step in thermal atomic layer etching. Materials and reagents are varied systematically, so this pair needn't be a known or workable etch.", "surface": "β-ZrF₄(100). The reacting atom is one of the top Zr atoms, chosen for its low coordination. It starts with 6 F as neighbours, of which 1 F is terminal.", "notation": "Each energy is that of its equation's right side less the left, so it's negative where energy is released. What isn't in square brackets is a gas. en is ethylenediamine.", "series": [{"series": "On fluorides and fluorinated surfaces, a metal atom takes 1 en", "what_changes": "the surface", "here": "β-ZrF₄(100)"}, {"series": "On β-ZrF₄(100), one Zr atom takes 1 of a neutral base", "what_changes": "the ligand", "here": "en"}], "method": {"slab": "The slab was cut from the crystal, at r²SCAN+rVV10's lattice, as a stoichiometric and nonpolar one whose ending the learned potential PET-MAD chose. Both its sides were relaxed in r²SCAN+rVV10 before its lowest atoms were held. For this record DFT relaxed all but the 54 held atoms of the slab's 160 (Zr₃₂F₁₂₈), in a periodic cell of 12.59 by 12.59 Å at 75° (1.54 nm²) that is 32.5 Å high.", "dft": "Plane-wave PAW DFT in our DFT code, with a cutoff of 570 eV (around which the plane waves fade out), the Γ point alone, Gaussian smearing of 0.02 eV and a dipole correction. Each gas is one molecule in a box, at the same cutoff. Structures were converged on r²SCAN+rVV10's own forces, to 0.03 eV/Å unless a doubt says otherwise, by our optimiser, in which a learned potential only chooses the next point. Each energy is then a single point with a search for lower electronic states, magnetic ones included. The values in HSE06-D3(BJ), rev-vdW-DF2, RPBE and ωB97M-V are such single points on r²SCAN+rVV10's structures, and not those methods' own minima or saddles. RPBE has no dispersion term, so can put a state that dispersion binds, as it does a large adsorbed molecule, far too high. VASP 6.6.1 repeated r²SCAN+rVV10's single points, with its own PAW datasets and a cutoff of 600 eV.", "search": "Each changed surface was searched with the potential PET-MAD-S 1.6, learned from r²SCAN without spin, with D3(BJ) added, in 192 to 480 relaxations from random starts, short hot dynamics, ligands placed anew and hops of anions. Only forms in which every ligand is whole and bonded to the reacting atom, and no other metal atom has moved by over 1.6 Å, were counted. Those counts include a deeper search, from new starts and with more moves of anions, for the surface without its Zr atom and 4 F. The vacancy was also searched without the limit on moves, which gained 0.1 eV at most. Molecules' shapes and spins were searched with the learned potential OrbMol-v2. DFT relaxed the lowest one or few of each, and its own lowest is given. A lower form may exist.", "crystal": "The bulk crystal is ZrF₄ in the space group C2/c, relaxed in r²SCAN+rVV10, with a 3×3×4 mesh of k-points."}, "known_errors": ["This sort of step hasn't been checked against measurements on surfaces.", "A search with twice the effort and another seed led DFT to a form of one of the changed surfaces over 0.1 eV lower in 11 of 46 repeated cases (by up to 1.33 eV). Those repeats were made without any deeper search. On halides, slabs with 1.5 to 2.1 times the atoms changed 12 cases' energies by 0.076 eV on average (2.1% of their mean size), and by at most 0.22. VASP, on the same structures and where it found the same total moments, changed 26 cases' energies by 0.035 eV on average (1.3% of their mean size), and by at most 0.18. A finer k-mesh changed 24 cases' energies by 0.007 eV on average (0.2% of their mean size), and by at most 0.08.", "With two or more ligands on the atom, one search alone can miss a far lower form. ", "Molecules and crystals passed our check of the changes between like cases, against measured or tabulated enthalpies, which include the vibrations that these energies lack. r²SCAN+rVV10's mean errors, with their shares of the enthalpies' mean size, were 0.17 eV (5%) for 19 sublimations of halides, 0.10 eV (9%) for 13 gaseous dimers and adducts, 0.31 eV (33%) for 9 gas reactions that each exchange two to four F for Cl (half of it from InF₃ alone) and 0.33 eV (35%) for 4 reactions that form gaseous acetylacetonates. In the first two groups its values mostly lie above the enthalpies. On r²SCAN+rVV10's structures the four shares were 4, 8, 50 and 52% in HSE06-D3(BJ); 11, 10, 39 and 46% in rev-vdW-DF2; 43, 42, 41 and 53% in RPBE; 4, 5, 35 and 24% in ωB97M-V.", "Energies are electronic ones, extrapolated to no smearing, with no zero-point, thermal or entropy terms and no spin–orbit coupling. They hold for this slab and coverage, and the slab's size wasn't varied for this case.", "These are differences between minima. No barrier was calculated, nor any decomposition of the ligands, and each gas is the one written molecule, though some would condense or form larger ones."], "values": [{"quantity": "energy to take up the last ligand", "definition": "[the starting surface] + en → [the surface with 1 en on its Zr atom]", "eV": {"r²SCAN+rVV10": -2.81, "HSE06-D3(BJ)": -2.63, "rev-vdW-DF2": -2.45, "RPBE": -1.1, "ωB97M-V": -2.79, "r²SCAN+rVV10 in VASP": -2.82}, "agreement": "The 4 methods with dispersion agree on the sign, and span 0.36 eV, or 13% of r²SCAN+rVV10's value. RPBE, without dispersion, has the same sign as r²SCAN+rVV10."}, {"quantity": "energy for the atom to leave with its ligands", "definition": "[the surface with 1 en on its Zr atom] → [the surface without its Zr atom and 4 F] + ZrF₄(en)", "eV": {"r²SCAN+rVV10": 4.36, "HSE06-D3(BJ)": 3.97, "rev-vdW-DF2": 3.33, "RPBE": 0.66, "ωB97M-V": 4.37, "r²SCAN+rVV10 in VASP": 4.34}, "agreement": "The 4 methods with dispersion agree on the sign, and span 1.04 eV, or 24% of r²SCAN+rVV10's value. RPBE, without dispersion, has the same sign as r²SCAN+rVV10."}, {"quantity": "energy for the atom to leave as its plain halide", "definition": "[the starting surface] → [the surface without its Zr atom and 4 F] + ZrF₄", "eV": {"r²SCAN+rVV10": 3.45, "HSE06-D3(BJ)": 3.1, "rev-vdW-DF2": 2.56, "RPBE": 0.65, "ωB97M-V": 3.49, "r²SCAN+rVV10 in VASP": 3.43}, "agreement": "The 4 methods with dispersion agree on the sign, and span 0.93 eV, or 27% of r²SCAN+rVV10's value. RPBE, without dispersion, has the same sign as r²SCAN+rVV10."}, {"quantity": "energy of the whole removal from this site", "definition": "[the starting surface] + en → [the surface without its Zr atom and 4 F] + ZrF₄(en)", "eV": {"r²SCAN+rVV10": 1.55, "HSE06-D3(BJ)": 1.33, "rev-vdW-DF2": 0.88, "RPBE": -0.44, "ωB97M-V": 1.59, "r²SCAN+rVV10 in VASP": 1.53}, "agreement": "The 4 methods with dispersion agree on the sign, and span 0.71 eV, or 46% of r²SCAN+rVV10's value. RPBE, without dispersion, has the opposite sign to r²SCAN+rVV10."}, {"quantity": "energy of the whole removal from the bulk crystal", "definition": "[one Zr atom's share of the bulk crystal] + en → ZrF₄(en)", "eV": {"r²SCAN+rVV10": 0.69, "HSE06-D3(BJ)": 0.52, "rev-vdW-DF2": 0.2, "RPBE": -0.72, "ωB97M-V": 0.71}, "agreement": "The 4 methods with dispersion agree on the sign, and span 0.51 eV, or 74% of r²SCAN+rVV10's value. RPBE, without dispersion, has the opposite sign to r²SCAN+rVV10."}], "states": {"about": "All of these are r²SCAN+rVV10's, unless a key names another method. An atom's number is its place in the cell, and a bonded neighbour is any atom within about 1.3 times the sum of the covalent radii. A slab's gap and edges are those of the whole thin slab at its k-points, surface states and underside included, so they aren't the material's own. Where a molecule has no bound empty level, its LUMO is a state of its box. The dipole is the whole cell's, and is positive where its positive end is on top. Numbers differ from state to state. Positions are those of the reacting atom, its ligands and their bonded neighbours, or of the atoms around a vacancy, with the vacuum along +z.", "each": [{"state": "the starting surface", "formula": "Zr₃₂F₁₂₈", "bonded_neighbours_Å": {"Zr25": "F143 1.87, F133 2.02, F110 2.03, F119 2.04, F124 2.05, F116 2.12"}, "bonds_that_tie_it_to_the_surface_Å": {"Zr25": [2.02, 2.03, 2.04, 2.05, 2.12]}, "bader_charges_e": {"Zr25": 2.88}, "gap_eV": {"r²SCAN+rVV10": 5.56, "HSE06-D3(BJ)": 7.06}, "band_edges_from_the_vacuum_eV": {"r²SCAN+rVV10": {"highest_filled": -10.82, "lowest_empty": -5.26}, "HSE06-D3(BJ)": {"highest_filled": -11.98, "lowest_empty": -4.92}}, "dipole_e_Å": 0.01, "positions_Å": "Zr25 15.18 11.83 17.91; F110 17.09 11.22 18.23; F116 15.98 12.85 16.23; F119 13.26 11.81 17.20; F124 15.23 10.32 16.52; F133 14.82 13.74 18.44; F143 14.66 11.03 19.52"}, {"state": "the surface with 1 en on its Zr atom", "formula": "Zr₃₂C₂H₈N₂F₁₂₈", "other_starts_relaxed_by_dft_lie_higher_by_eV": [0.05, 0.12], "bonded_neighbours_Å": {"Zr25": "F143 1.92, F133 2.12, F119 2.13, F116 2.13, F110 2.13, F124 2.20, N164 2.34, N161 2.39"}, "bonds_that_tie_it_to_the_surface_Å": {"Zr25": [2.12, 2.13, 2.13, 2.13, 2.2]}, "ligands'_bonds_to_metal_atoms_Å": ["en: N161–Zr25 2.39, N164–Zr25 2.34"], "rise_from_its_starting_place_Å": 0.1, "bader_charges_e": {"Zr25": 2.82, "N161": -1.12, "N164": -1.15, "sum over the ligands": 0.29}, "gap_eV": {"r²SCAN+rVV10": 4.51, "HSE06-D3(BJ)": 5.68}, "band_edges_from_the_vacuum_eV": {"r²SCAN+rVV10": {"highest_filled": -8.64, "lowest_empty": -4.13}, "HSE06-D3(BJ)": {"highest_filled": -9.45, "lowest_empty": -3.77}}, "dipole_e_Å": 0.98, "positions_Å": "Zr25 15.20 11.92 18.01; F110 17.09 10.95 18.20; F116 15.98 12.88 16.28; F119 13.26 11.49 17.27; F124 15.34 10.38 16.44; F133 14.09 13.72 17.83; F143 16.27 13.11 19.08; N161 13.89 12.25 19.98; C162 13.74 11.10 20.89; C163 14.82 10.09 20.58; N164 14.80 9.89 19.11; H165 12.98 12.61 19.71; H166 14.40 13.01 20.42; H167 13.77 11.41 21.94; H168 12.76 10.66 20.70; H169 14.66 9.15 21.11; H170 15.81 10.47 20.85; H171 15.52 9.21 18.85; H172 13.90 9.51 18.84"}, {"state": "en", "formula": "C₂H₈N₂", "other_starts_relaxed_by_dft_lie_higher_by_eV": [0.15], "bader_charges_e": {"N4": -1.04}}, {"state": "the surface without its Zr atom and 4 F", "formula": "Zr₃₁F₁₂₄", "other_starts_relaxed_by_dft_lie_higher_by_eV": [0.0, 0.06, 0.11, 0.2], "bonded_neighbours_Å": {"F121": "Zr27 1.91", "F129": "Zr24 1.89", "F109": "Zr21 1.89", "Zr24": "F139 1.89, F129 1.89, F114 2.02, F115 2.12, F140 2.15, F120 2.17", "Zr21": "F109 1.89, F137 1.89, F138 2.05, F110 2.08, F112 2.13, F124 2.15", "Zr23": "F144 1.86, F111 2.04, F113 2.07, F116 2.07, F132 2.08, F123 2.09", "Zr26": "F89 2.03, F69 2.04, F120 2.05, F91 2.05, F67 2.09, F131 2.10, F128 2.11", "F116": "Zr23 2.07, Zr7 2.21"}, "gap_eV": {"r²SCAN+rVV10": 5.34, "HSE06-D3(BJ)": 6.87}, "dipole_e_Å": -0.05, "positions_Å": "Zr21 18.72 9.60 18.00; Zr23 11.12 11.19 16.97; Zr24 13.94 15.61 17.89; Zr26 16.74 14.57 15.05; F109 17.22 10.01 19.06; F116 12.07 10.85 15.17; F121 15.20 10.43 16.27; F129 13.27 13.93 18.42"}, {"state": "ZrF₄(en)", "formula": "ZrC₂H₈N₂F₄", "bonded_neighbours_Å": {"Zr1": "F4 1.93, F3 1.93, F5 1.97, F2 1.97, N9 2.43, N6 2.43"}, "bader_charges_e": {"Zr1": 2.76, "F2": -0.75, "F3": -0.72, "F4": -0.72, "F5": -0.75, "N6": -1.1, "N9": -1.1}, "homo_lumo_gap_eV": {"r²SCAN+rVV10": 7.06, "HSE06-D3(BJ)": 7.78}, "positions_Å": "Zr1 7.59 7.94 10.15; F2 6.15 7.64 8.85; F3 8.05 6.11 10.52; F4 6.55 8.72 11.58; F5 9.32 8.78 10.54; N6 8.78 7.74 8.05; C7 9.05 9.06 7.46; C8 7.81 9.93 7.57; N9 7.44 10.07 9.00; H10 9.64 7.23 8.18; H11 8.19 7.19 7.43; H12 9.37 9.00 6.42; H13 9.86 9.51 8.04; H14 6.97 9.43 7.08; H15 7.97 10.89 7.08; H16 8.09 10.70 9.47; H17 6.51 10.46 9.09"}, {"state": "ZrF₄", "formula": "ZrF₄", "bonded_neighbours_Å": {"Zr1": "F5 1.90, F3 1.90, F2 1.90, F4 1.90"}, "bader_charges_e": {"Zr1": 2.75, "F5": -0.69}}]}, "run_times": ["r²SCAN+rVV10 relaxation in our DFT code, with the learned potential PET-MAD choosing the steps, 14 runs (155 to 172 atoms): 52 to 270 s each on 16 vCPUs (AMD EPYC, Intel Xeon).", "r²SCAN+rVV10 single point in our DFT code, with a search for lower electronic states, 14 runs (155 to 172 atoms): 105 to 261 s each on 16 vCPUs (AMD EPYC, Intel Xeon).", "search for low forms with the learned potential PET-MAD and D3(BJ), 3 runs (155 to 172 atoms): 2,360 to 3,396 s each on 16 vCPUs (AMD EPYC, Intel Xeon).", "search for low forms with the learned potential PET-MAD and D3(BJ), 3 runs (155 to 160 atoms): 2,904 to 3,748 s each on 32 vCPUs (AMD EPYC).", "rev-vdW-DF2 single point in our DFT code, with a search for lower electronic states, 4 runs (155 to 172 atoms): 51 to 153 s each on 16 vCPUs (AMD EPYC, Intel Xeon).", "RPBE single point in our DFT code, with a search for lower electronic states, 4 runs (155 to 172 atoms): 42 to 379 s each on 16 vCPUs (AMD EPYC, Intel Xeon).", "HSE06-D3(BJ) single point in our DFT code, with a search for lower electronic states, 2 runs (155 to 160 atoms): 21 to 23 s each on one H200.", "ωB97M-V single point in our DFT code, with a search for lower electronic states (160 atoms): 59 s on one H200.", "HSE06-D3(BJ) single point in our DFT code, with a search for lower electronic states, 2 runs (155 to 172 atoms): 22 to 24 s each on one H100.", "ωB97M-V single point in our DFT code, with a search for lower electronic states, 3 runs (155 to 172 atoms): 62 to 74 s each on one H100.", "search for a molecule's low forms with the learned potential OrbMol-v2, 3 runs (5 to 17 atoms): 13 to 31 s each on 8 vCPUs (AMD EPYC, Intel Xeon).", "r²SCAN+rVV10 relaxation of a molecule in our DFT code, with the learned potential OrbMol-v2 choosing the steps, 4 runs (5 to 17 atoms): 17 to 36 s each on 16 vCPUs (AMD EPYC).", "r²SCAN+rVV10 single point of a molecule in our DFT code, with a search for lower electronic states, 3 runs (5 to 12 atoms): 40 to 44 s each on 8 vCPUs (AMD EPYC).", "rev-vdW-DF2 single point of a molecule in our DFT code, with a search for lower electronic states, 2 runs (5 to 12 atoms): 20 to 26 s each on 8 vCPUs (AMD EPYC).", "RPBE single point of a molecule in our DFT code, with a search for lower electronic states, 2 runs (5 to 12 atoms): 12 to 15 s each on 8 vCPUs (AMD EPYC).", "HSE06-D3(BJ) single point of a molecule in our DFT code, with a search for lower electronic states (12 atoms): 32 s on 8 vCPUs (AMD EPYC).", "ωB97M-V single point of a molecule in our DFT code, with a search for lower electronic states (12 atoms): 86 s on 8 vCPUs (AMD EPYC).", "r²SCAN+rVV10 single point of a molecule in our DFT code, with a search for lower electronic states (17 atoms): 114 s on 16 vCPUs (Intel Xeon).", "rev-vdW-DF2 single point of a molecule in our DFT code, with a search for lower electronic states (17 atoms): 68 s on 16 vCPUs (Intel Xeon).", "RPBE single point of a molecule in our DFT code, with a search for lower electronic states (17 atoms): 21 s on 16 vCPUs (AMD EPYC 9755).", "HSE06-D3(BJ) single point of a molecule in our DFT code, with a search for lower electronic states (17 atoms): 15 s on one H100.", "ωB97M-V single point of a molecule in our DFT code, with a search for lower electronic states (17 atoms): 17 s on one H100.", "HSE06-D3(BJ) single point of a molecule in our DFT code, with a search for lower electronic states (5 atoms): 12 s on one H200.", "ωB97M-V single point of a molecule in our DFT code, with a search for lower electronic states (5 atoms): 14 s on one H200.", "r²SCAN+rVV10 single point of the bulk crystal in our DFT code, with a search for lower electronic states (30 atoms): 18 s on 16 vCPUs (AMD EPYC).", "rev-vdW-DF2 single point of the bulk crystal in our DFT code, with a search for lower electronic states (30 atoms): 11 s on 16 vCPUs (AMD EPYC).", "RPBE single point of the bulk crystal in our DFT code, with a search for lower electronic states (30 atoms): 10 s on 16 vCPUs (AMD EPYC).", "HSE06-D3(BJ) single point of the bulk crystal in our DFT code, with a search for lower electronic states (30 atoms): 23 s on one H200.", "ωB97M-V single point of the bulk crystal in our DFT code, with a search for lower electronic states (30 atoms): 36 s on one H200."]}